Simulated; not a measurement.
{"formula": "KAs4O6Br", "space_group": "P6/mmm", "property": "core-level shift in X-ray photoemission", "of": {"line": "K 2p", "reference": "potassium, in space group 229"}, "method": {"name": "r²SCAN without spin–orbit coupling, with a core electron taken out of one atom in a supercell of 36 atoms, and the valence electrons relaxed (ΔSCF). Our own script subtracts the reference crystal's result", "program": "VASP 6.6.1, with our DFT code and pydefect 0.10.1 for a charged supercell's images", "known_error": "In our tests on 16 lines of oxides with a gap, 11 shifts were 0.4 to 1.5 eV above the measured ones, by 1.1 on average, and the others, which were Ti's and those of the narrow-gap Bi₂O₂Se, were up to 0.8 below them."}, "notes": ["The hole leaves the supercell charged. The screening part includes a correction of +0.64 eV for its periodic images, with the electrons' permittivity of 2.9 to 4.2 that our DFT code gives in r²SCAN.", "Counted from the valence band's top, as the known error's measurements of such crystals are too, a shift tells as much of that top as of the atom's charge. Counted from the Fermi level, as most spectra are, the line would lie higher by up to that top's real distance from the conduction band. The top is r²SCAN's, whose error differs between kinds of state, so a small shift between two crystals with unlike tops may be the functional's.", "A positive shift is a higher binding energy than the reference's. The initial-state part is from the level's depth in the ground state, and the screening part is positive where the hole is screened less well than in the reference. Satellites, vibrations and surfaces are left out.", "The level's depth is from the crystal's own cell, and the screening part from two runs of the supercell with the same settings, with the hole and without. There the hole's atom is a species of its own, and the others may have softer PAW files.", "The reference was calculated at its measured structure.", "The remaining notes are on the crystal's structure and ground state.", "The gap in r²SCAN+rVV10 is typically 20 to 30% too narrow, by our tests."], "values": {"binding_energy_from_the_valence_band_top_eV": 292.02, "binding_energy_shift_eV": -2.58, "initial_state_part_eV": -4.2, "screening_part_eV": 1.62, "counted_from": "the valence band's top", "reference_counted_from": "the Fermi level"}, "structure": {"cell": {"a": 5.252, "c": 8.805}, "sites": [["K", "1a", 0, 0, 0], ["As", "4h", "1/3", "2/3", 0.2908], ["O", "6i", 0.5, 0, 0.1799], ["Br", "1b", 0, 0, 0.5]], "relaxed_in": "r²SCAN+rVV10", "starting_structure": "a measured one from the Crystallography Open Database"}, "ground_state": {"method": "r²SCAN+rVV10", "program": "our DFT code", "energy_above_hull_meV_per_atom": 0, "magnetic_order": "none"}, "run_times": {"this_property": ["Our DFT code, r²SCAN DFPT permittivity and Born charges with their ground state (12 atoms, 75 k-points, further k-points of its own for the field's response): 12 s on 16 vCPUs (AMD EPYC).", "pydefect, image-charge correction: 3 s on 4 vCPUs (AMD EPYC).", "Its runs, timed or not, include those on its reference."]}}